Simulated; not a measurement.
{"formula": "Ba2SrOs3O12", "space_group": "R-3m", "property": "relaxed structure and formation energy", "method": {"name": "r²SCAN", "program": "dft", "known_error": "On oxides and halides in our tests, it missed measured formation enthalpies by 0.07 eV per atom and volumes by 1% on average. Its competing phases and elements may have used any of our builds. Put on one zero, their energies agreed within 0.13 meV per atom in nine of ten, but about one magnetic run in fifty ended in another state."}, "notes": ["A learned potential took the relaxation's first steps, and DFT finished it. No distortion of lower symmetry was looked for, except any that an order of spins or orbitals brings, so the crystal may be unstable against one.", "In our tests the cohesive energies of 22 transition metals missed by 0.4 eV per atom on average, and a compound carries its elements' errors in proportion.", "A label such as O1 counts that element's sites, in the structure's order.", "The formation energy is relative to bcc Ba, fcc Sr (ferromagnetic in r²SCAN, unlike the real metal; the moments lower that metal by about 8 meV per Sr atom), hcp Os and O₂ molecules.", "Its gap is called direct or indirect in the zone of the magnetic cell, which is twice as large as the crystal's primitive cell and folds its bands.", "The calculation leaves out spin–orbit coupling, which may narrow its gap.", "r²SCAN can choose the wrong magnetic order, or give one to a crystal that really has none."], "caution": "Some of these results are doubtful; see the notes after them.", "structure": {"cell": {"a": 7.296, "c": 16.383}, "sites": [["Ba", "6c", 0, 0, 0.3947], ["Sr", "3a", 0, 0, 0], ["Os", "9d", 0.5, 0, 0.5], ["O", "18h", 0.1357, 0.8643, 0.1442], ["O", "18h", 0.1366, 0.8634, 0.7261]], "relaxed_in": "r²SCAN", "before_relaxation": {"source": "a calculated one from the Alexandria database", "space_group": "R-3m", "cell": {"a": 7.389, "c": 16.627}, "sites": [["Ba", "6c", 0, 0, 0.3917], ["Sr", "3a", 0, 0, 0], ["Os", "9d", 0.5, 0, 0.5], ["O", "18h", 0.1329, 0.8671, 0.1459], ["O", "18h", 0.1385, 0.8615, 0.7249]]}}, "values": {"formation_energy_eV_per_atom": -1.881, "cohesive_energy_eV_per_atom": 5.45, "band_gap_eV": 0.24, "gap_is_direct": false, "least_direct_gap_eV": 0.29, "density_g_per_cm3": 7.42, "volume_Å3_per_atom": 13.99, "magnetic_order": "antiferromagnetic", "kind_of_order_is_decided_in_this_method": false, "net_moment_μB_per_formula_unit": 0.0, "dimensions_of_bonding": 3, "is_polar": false, "nearest_neighbours_Å": {"Os–O": 1.8, "Ba–O": 2.63, "Sr–O": 2.67}, "neighbours": {"Ba": "9 O (3 at 2.63, 3 at 2.84 and 3 at 3.26 Å) [6 more O at 3.67 Å]", "Sr": "12 O (6 at 2.67 and 6 at 2.92 Å) [distorted SrO₁₂ icosahedron]", "Os": "6 O (2 at 1.80 and 4 at 1.98 Å) [OsO₆ octahedron, angles 82 to 98°]", "O1": "2 Os at 1.98 Å (135° apart), 2 Ba at 2.84 and 3.26 Å and 1 Sr at 2.92 Å", "O2": "1 Os at 1.80 Å, 1 Ba at 2.63 Å and 1 Sr at 2.67 Å"}, "shortest_distances_of_other_pairs_Å": {"Sr–Os": 3.45, "Ba–Ba": 3.45, "Os–Os": 3.65}, "energy_above_hull_meV_per_atom": null}, "notes_on_the_results": {"notes": ["The energy above the hull has no value, since the competing phases weren't searched for spins that no one atom holds, which could lower them too. Nor were the elements, so the formation energy may be too low. The crystal's state without spin lies at least 31 meV per atom above the hull, by our list of measured and predicted phases in the same method, and perhaps much more.", "Through its 9 O, Ba shares a face with 1 Ba, edges with 3 Sr and 6 Os, and corners with 3 Sr and 3 Os. Through its 12 O, Sr shares faces with 6 Os, edges with 6 Ba, and corners with 6 Ba. Through its 6 O, Os shares faces with 2 Sr, edges with 4 Ba, and corners with 2 Ba and 4 Os (Os–O–Os 135°).", "The magnetic order is undecided, since the lowest states are too close to rank with confidence. The spin density's absolute value adds up to 1.54 μB per formula unit, and the moments within atomic spheres, without their signs, to 0.37. Before it's relaxed, this state lies 1.1 meV per atom below the one without spin, and 1.1 on a finer k-mesh. Another pattern of the spins is too close in energy to rank, so the pattern is in doubt, and with it the bands near the Fermi level. DFT often gives a crystal a spread spin that the real one lacks, so that spin, and any gap that it opens, may not be real.", "In its magnetic order, a distortion strains the crystal by up to 0.3% and shifts atoms by up to 0.05 Å, which is averaged out in the structure that is given.", "Its bands and formation energy have no values with spin–orbit coupling, since the run with it ended with other moments than the run without, which may or may not be the coupling's doing. In r²SCAN their gaps are 0.15 eV with it and 0.24 eV without it, on their own k-mesh."]}, "run_times": {"relaxation_and_ground_state": ["The learned potential PET-MAD, first guess at the structure, which DFT may not use (18 atoms): 16 s on 4 vCPUs (AMD EPYC).", "r²SCAN single point, 8 runs (18 atoms): from 12 s (80 k-points, light settings) to 44 s (50 k-points, spin-polarised) on 4 vCPUs (Intel Xeon), summing to 2.8 min.", "r²SCAN single point, 6 runs (spin-polarised, light settings): from 7 s (36 atoms, 49 k-points) to 94 s (36 atoms, 48 k-points) on 16 vCPUs, summing to 3.2 min.", "r²SCAN relaxation (18 atoms, 175 k-points, 8 steps): 22 s on 16 vCPUs (Intel Xeon).", "r²SCAN single point, 16 runs: from 5 s (18 atoms, 32 k-points, light settings) to 3.9 min (36 atoms, 98 k-points, spin-polarised) on 4 vCPUs (Intel Xeon), summing to 16 min.", "r²SCAN single point (36 atoms, 242 k-points, spin-polarised): 1.9 min on 16 vCPUs (Intel Xeon).", "r²SCAN relaxation, 3 runs (36 atoms, spin-polarised): from 42 s (98 k-points, 2 steps) to 68 s (48 k-points, 5 steps) on 16 vCPUs (Intel Xeon), summing to 2.7 min.", "r²SCAN single point with band energies, 3 runs (36 atoms, 98 k-points, spin-polarised): from 96 s (bands at 30 k-points) to 3.1 min (bands at 98 k-points) on 16 vCPUs (Intel Xeon), summing to 7.1 min.", "r²SCAN single point with band energies (36 atoms, 30 k-points, bands at 13 k-points, spin-polarised): 74 s on 4 vCPUs (Intel Xeon).", "r²SCAN+SOC single point with band energies (36 atoms, 30 k-points, bands at 13 k-points): 10 min on 16 vCPUs (Intel Xeon).", "Together these used 8.1 vCPU-hours."]}}